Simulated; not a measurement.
{"defect": "interstitial C", "place": "0.5 Å into the 4H-SiC from interface 1, the Si face, (0001), of 4H-SiC under SiO₂", "stack": "SiO₂ on the polar faces of 4H-SiC (model 3)", "series": ["interstitial C in a stack of SiO₂ on the polar faces of 4H-SiC (model 3), by its depth at interface 1, the Si face, (0001), of 4H-SiC under SiO₂"], "model": "The clean cell has 280 atoms and is 11.1 × 11.1 Å in the plane. It repeats 15 Å of 4H-SiC and 12 Å of amorphous SiO₂, with no vacuum. In the plane the 4H-SiC has r²SCAN's lattice constant (a = 3.078 Å). The film is one small, fully bonded network of about 2.2 g/cm³, which stands in for the glass. Interface 1 has 11 Si–O bonds to the film, with one C adatom on a hollow between three Si (the H3 site). Interface 2 has six C–Si and three C–O bonds to the film. The cell is one of 48 networks that were annealed by switching bonds under a model of springs, with eight H atoms on chosen sorts of site. The learned potential PET-MAD relaxed the lowest, and r²SCAN chose among eight for a low energy, a clean gap, a small field in the channel and a usual density. The cell was aged until 47 anneals and pushes with PET-MAD proposed nothing that r²SCAN put 0.01 eV lower. r²SCAN then relaxed its atoms and its period. A real interface has many local structures, and this is only one.", "method": "Plane-wave PAW DFT in our DFT code, with waves that fade out about a cutoff of 510 eV and end at 561, the one k-point (¼, ¼, ¼) and 0.01 eV of Gaussian smearing. The meta-GGA r²SCAN and the screened hybrid HSE06 each relaxed all the atoms, at a fixed lattice. The learned potential PET-MAD, which knows no charge, relaxed 103 starts near this site and proposed 28 forms. Rough neutral single points, and then the relaxed states' orbitals, suggested which charges could be stable with the Fermi level between about -0.3 and 3.3 eV on HSE06's scale below. No charge past ±4 was tried, nor past ±2 in a cell that differs from the clean one only by an O atom or an added H. r²SCAN relaxed the likeliest forms, and some that were built by rule, with the charge +4, +3, +2, +1, 0, −1 or −2. In each charge that it held, it also relaxed any new form among the lowest two that another learned potential found from those forms and 32 or more distortions. That search had two rounds, whose starts and forms are counted together, repeats included. The second had more and other distortions, and handed up to twice as many forms to r²SCAN. Where the added atom had taken a like atom's site, the atoms were numbered anew so that the interstitial comes last, if that centred the model of the images better or let a lower form at the same place count. HSE06 relaxed the lowest of them and further starts, with the charge +2, +1, 0, −1 or −2. Each charge's lowest state was then solved again, in every functional, with a free spin and a search for lower electronic states. A charge counts only if it stays at the defect. Its periodic images are removed by this study's own solution of Komsa and Pasquarello's model, with a Gaussian charge and a fitted dipole between layers of calculated permittivity, lined up at the far atoms. As a check, HSE06 relaxed each state again in a cell of twice the area, without that search. A layer's band edges are calculated apart, in the same functional on a k-mesh, and lined up by the potential at its inner atoms. They are the bulk material's, and lack a thin layer's confinement, though a monolayer's are those of the lone sheet. A crystal's have r²SCAN's shift from spin–orbit coupling, which nothing else has, and a glass's lie in the tails of its bands. No energy has vibrations or temperature.", "known_errors": "Against 10 measured levels of dangling bonds at Si and SiC under SiO₂, HSE06 was 0.58 eV off on average (28% of the gap). That failed our check, as it did no better between like cases than predicting no change. On Si its +1/0 levels were on average 0.31 eV too low (28%), and its 0/−1 levels 0.13 eV too high (12%). On SiC those of a C adatom over a second-layer C, which may not be the measured centre, were 2.01 eV too high (62%). On the hollow site, which was tried afterwards, its +1/0 level was 0.43 eV too low (13%), and its 0/−1 level 0.92 eV too high (28%). Against 46 measured levels of main-group defects in bulk crystals, placed in the middle of such stacks' channels, HSE06 gave a value for 43, and was 0.13 eV off on average (7% of the gap). That missed our marks, but beat predicting no change between like cases. Against 24 measured levels of transition metals placed likewise, HSE06 was 0.18 eV off on average (13% of the gap). That passed our check. Against 9 measured levels in insulators, which are less surely assigned, HSE06 gave a value for 7, and was 0.54 eV off on average (8% of the insulator's calculated gap), mostly too low. That missed our marks, but beat predicting no change between like cases. Against 36 measured valence offsets at insulators, HSE06 was 0.73 eV off on average (36% of their size), mostly too low. That missed our marks, but beat predicting no change between like cases. HSE06's isotropic hyperfine couplings were a median of 22% from 9 measured ones. That missed our marks, but beat predicting no change between like cases. This stack's HSE06 barrier for holes from 4H-SiC into amorphous SiO₂, at its (0001) face, is 0.30 eV (11%) under the median of 4 laboratories' measurements, which span 1.1 eV. This stack's HSE06 barrier for electrons from the valence edge of 4H-SiC into amorphous SiO₂, at its (0001) face, is 1.05 eV (18%) under one laboratory's measurement. A 4×4 k-mesh moved r²SCAN's formation energies of seven defects by up to 0.03 eV (about 1%) in a stack on Si that is 12 Å wide, and a Si vacancy's by 0.18 eV (about 5%) in one of 11 Å. The search for forms had one round unless the method says two, and it can miss a lower one, above all in a glass. After one round, a harder search put some charge over 0.1 eV lower in r²SCAN in 18 of 70 random defects, by 0.55 eV on average (19% of those formation energies) and up to 1.3. After two, a third round did so in 8 of 50 others, by 0.47 eV on average (23% of those formation energies) and up to 1.0. A state with fewer than two unpaired electrons had our DFT code's light search for lower electronic states, and its standard one lowered none of 180 such states. In 139 defects, VASP's r²SCAN levels on the same structures differed by 0.02 eV on average (0.8% of the first layer's HSE06 gap).", "notes": ["At a level outside the gap of 4H-SiC, one of the two charges would in time give its carrier to those bands. It stays at the defect here, since this thin cell's gap is wider or its own atoms hold it."], "conventions": "Edges, levels and orbitals count from each functional's own valence edge of 4H-SiC, where that layer comes nearest to the defect. A formation energy has the Fermi level there, and exchanges atoms with graphite. A solid element has its r²SCAN structure, a dense k-mesh, and no spin unless it's Cr, Mn, Fe, Co or Ni. Atoms keep their numbers in the clean stack. The near atoms' places count from the defect's centre, with z across the layers. Each is at its periodic image nearest that, so a bond may cross the cell's edge. An IAO charge is an atom's charge in our DFT code's intrinsic atomic orbitals. A distortion includes any shift of whole layers against each other, which so small a cell can exaggerate.", "band_edges_eV": {"HSE06": {"4H-SiC": {"valence": 0.0, "conduction": 3.13}, "amorphous SiO₂": {"valence": -2.52, "conduction": 4.95}}, "HISS": {"4H-SiC": {"valence": 0.0, "conduction": 3.67}, "amorphous SiO₂": {"valence": -2.89, "conduction": 5.66}}, "TASK": {"4H-SiC": {"valence": 0.0, "conduction": 2.96}, "amorphous SiO₂": {"valence": -2.31, "conduction": 6.19}}, "r²SCAN": {"4H-SiC": {"valence": 0.0, "conduction": 2.6}, "amorphous SiO₂": {"valence": -2.08, "conduction": 4.29}}, "G₀W₀ from HSE06, in the bulk crystal, on HSE06's scale, with no like correction to the defect's levels": {"known_error": "G₀W₀'s edges aren't shown to be better than the hybrids'. It has no vertex terms or vibrations, its gap of Si is 1.41 eV, or 26% over the 1.12 measured at room temperature, and a start from r²SCAN made seven crystals' gaps 6 to 15% narrower.", "4H-SiC": {"valence": -0.68, "conduction": 3.01}}}, "lowest held charges as the Fermi level rises through the gap of 4H-SiC": {"HSE06": ["+2", "+1", "0", "−1"], "HISS": ["+2", "+1", "0", "−1"], "TASK": ["+2", "+1", "0", "−1", "−2"], "r²SCAN": ["+2", "+1", "0", "−1"]}, "charge_transition_levels": [{"charges": "+2/+1", "eV": {"HSE06": 0.42, "HISS": 0.57, "TASK": 0.21, "r²SCAN": 0.08}, "against 4H-SiC": {"in the gap": ["HSE06", "HISS", "TASK", "r²SCAN"]}, "in_HSE06": {"both_charges_can_be_the_lowest": true, "mass_weighted_distortion_angstrom_root_u": 1.5, "from the edges of 4H-SiC, eV": {"over_valence": 0.42, "under_conduction": 2.72}, "from the edges of amorphous SiO₂, eV": {"over_valence": 2.94, "under_conduction": 4.53}, "at the fixed atoms of charge +2": {"vertical_level_eV": 1.07, "relaxation_energy_eV": 0.65}, "at the fixed atoms of charge +1": {"vertical_level_eV": -0.16, "relaxation_energy_eV": 0.58}, "eV in a cell of twice the area": 0.39}}, {"charges": "+1/0", "eV": {"HSE06": 1.34, "HISS": 1.53, "TASK": 1.06, "r²SCAN": 0.94}, "against 4H-SiC": {"in the gap": ["HSE06", "HISS", "TASK", "r²SCAN"]}, "in_HSE06": {"both_charges_can_be_the_lowest": true, "mass_weighted_distortion_angstrom_root_u": 1.6, "from the edges of 4H-SiC, eV": {"over_valence": 1.34, "under_conduction": 1.8}, "from the edges of amorphous SiO₂, eV": {"over_valence": 3.86, "under_conduction": 3.61}, "at the fixed atoms of charge +1": {"vertical_level_eV": 1.99, "relaxation_energy_eV": 0.65}, "at the fixed atoms of charge 0": {"vertical_level_eV": 0.7, "relaxation_energy_eV": 0.64}, "eV in a cell of twice the area": 1.27}}, {"charges": "0/−1", "eV": {"HSE06": 2.5, "HISS": 2.96, "TASK": 2.2, "r²SCAN": 2.15}, "against 4H-SiC": {"in the gap": ["HSE06", "HISS", "TASK", "r²SCAN"]}, "in_HSE06": {"both_charges_can_be_the_lowest": true, "mass_weighted_distortion_angstrom_root_u": 3.4, "note": "The two charges differ in their bonds, so the distortion and any relaxation energy include that rebonding, which may have a barrier.", "from the edges of 4H-SiC, eV": {"over_valence": 2.5, "under_conduction": 0.63}, "from the edges of amorphous SiO₂, eV": {"over_valence": 5.02, "under_conduction": 2.45}, "at the fixed atoms of charge 0": {"vertical_level_eV": 3.26, "relaxation_energy_eV": 0.76}, "at the fixed atoms of charge −1": {"vertical_level_eV": 1.48, "relaxation_energy_eV": 1.02}, "eV in a cell of twice the area": 2.52}}, {"charges": "−1/−2", "eV": {"HSE06": 3.29, "HISS": 3.89, "TASK": 2.88, "r²SCAN": 2.89}, "against 4H-SiC": {"over the conduction edge": ["HSE06", "HISS", "r²SCAN"], "in the gap": ["TASK"]}, "in_HSE06": {"both_charges_can_be_the_lowest": true, "mass_weighted_distortion_angstrom_root_u": 4.4, "note": "The two charges differ in their bonds, so the distortion and any relaxation energy include that rebonding, which may have a barrier.", "from the edges of 4H-SiC, eV": {"over_valence": 3.29, "under_conduction": -0.15}, "from the edges of amorphous SiO₂, eV": {"over_valence": 5.81, "under_conduction": 1.66}, "at the fixed atoms of charge −2": {"vertical_level_eV": 2.18, "relaxation_energy_eV": 1.11}, "eV in a cell of twice the area": 3.24}}], "U = E(q+1) + E(q−1) − 2E(q), in eV, by q": {"+1": {"HSE06": 0.92, "HISS": 0.96, "TASK": 0.85, "r²SCAN": 0.86}, "0": {"HSE06": 1.16, "HISS": 1.43, "TASK": 1.13, "r²SCAN": 1.21}, "−1": {"HSE06": 0.79, "HISS": 0.94, "TASK": 0.68, "r²SCAN": 0.74}}, "charge_states": [{"charge": "+2", "formation_energy_eV": {"HSE06": 3.36, "HISS": 2.95, "r²SCAN": 3.9}, "in_HSE06": {"net_spin_moment_mu_B": 0, "atoms": [{"atom": "C281", "bonds_angstrom": {"C156": 1.266, "Si174": 1.936, "Si172": 1.96}, "bond_angles_degrees": [105.9, 109.6, 140.3], "iao_charge": -0.28}, {"atom": "C156", "bonds_angstrom": {"C281": 1.266, "Si141": 1.897, "Si171": 1.956}, "bond_angles_degrees": [99.7, 129.1, 131.2], "iao_charge": -0.28, "iao_charge_in_the_clean_stack": -1.07}, {"atom": "Si172", "bonds_angstrom": {"O233": 1.631, "C151": 1.843, "C165": 1.89, "C281": 1.96}, "bond_angles_degrees": [95.5, 98.9, 111.1, 111.7, 111.9, 123.4], "iao_charge": 1.33, "iao_charge_in_the_clean_stack": 1.27}, {"atom": "Si174", "bonds_angstrom": {"O276": 1.618, "C162": 1.844, "C161": 1.852, "C281": 1.936}, "bond_angles_degrees": [92.9, 106.4, 108.7, 113.2, 115.0, 119.4], "iao_charge": 1.34, "iao_charge_in_the_clean_stack": 1.27}], "new_bonds_angstrom": {"C156–C281": 1.27, "Si172–C281": 1.96, "Si174–C281": 1.94}, "broken_bonds_angstrom": {"C156–Si172": 2.67, "C156–Si174": 2.59}, "largest_move_of_a_host_atom_angstrom": {"within 5 Å": 0.53, "beyond": 0.22}, "localised_orbitals": [{"eV": 0.85, "spin": "both", "filling": 0.0, "share_on_the_near_atoms": 0.81, "largest_shares": {"C156": 0.43, "C281": 0.13}}, {"eV": 1.18, "spin": "both", "filling": 0.0, "share_on_the_near_atoms": 0.82, "largest_shares": {"C281": 0.41, "C156": 0.13, "Si171": 0.07}}], "included_correction_for_periodic_images_eV": 0.39, "near_atoms_angstrom": {"C281": [0.0, -0.05, -0.17], "C156": [-0.22, -0.85, -1.12], "Si172": [-1.61, 1.02, 0.16], "Si174": [1.92, 0.06, 0.02], "O264": [-0.38, -1.94, 1.44], "Si171": [-0.62, -2.47, -0.1], "O233": [-1.45, 1.24, 1.77], "O276": [2.24, -0.02, 1.6], "C162": [2.01, 1.69, -0.84], "C151": [-1.04, 2.49, -0.79], "Si167": [0.72, 2.9, -0.18], "Si141": [-0.17, -0.61, -3.0], "O223": [0.73, 2.64, 1.42], "C165": [-3.14, 0.24, -0.63], "C161": [2.81, -1.32, -0.84], "Si198": [-0.3, 2.15, 2.57], "C131": [0.25, 1.16, -3.33]}}, "change of HSE06's formation energy in a cell of twice the area, eV": 0.0, "higher_forms_without_the_electronic_search": {"HSE06": [{"eV_higher": 0.64, "net_spin_moment_mu_B": 0, "new_bonds_angstrom": {"Si113–C281": 1.86, "C128–C281": 1.25, "Si146–C281": 1.95}, "broken_bonds_angstrom": {"Si113–C128": 2.83, "C128–Si146": 2.51}}], "r²SCAN": [{"eV_higher": 0.64, "net_spin_moment_mu_B": 0, "new_bonds_angstrom": {"Si113–C281": 1.86, "C128–C281": 1.26, "Si146–C281": 1.93}, "broken_bonds_angstrom": {"Si113–C128": 2.82, "C128–Si146": 2.52}}, {"eV_higher": 0.69, "net_spin_moment_mu_B": 0, "new_bonds_angstrom": {"Si109–C281": 1.86, "C124–C281": 1.26, "Si138–C281": 1.94}, "broken_bonds_angstrom": {"Si109–C124": 2.82, "C124–Si138": 2.52}}, {"eV_higher": 0.95, "net_spin_moment_mu_B": 0, "new_bonds_angstrom": {"C123–C281": 1.26, "Si138–C281": 1.88, "Si140–C281": 1.87}, "broken_bonds_angstrom": {"C123–Si138": 2.61, "C123–Si140": 2.59}}, {"eV_higher": 1.01, "net_spin_moment_mu_B": 0, "new_bonds_angstrom": {"C128–C281": 1.26, "Si141–C281": 1.84, "Si146–C281": 1.93}, "broken_bonds_angstrom": {"C128–Si141": 2.72, "C128–Si146": 2.46}}, {"eV_higher": 1.1, "net_spin_moment_mu_B": 0, "new_bonds_angstrom": {"Si108–C281": 1.88, "C123–C281": 1.26, "Si140–C281": 1.92}, "broken_bonds_angstrom": {"Si108–C123": 2.75, "C123–Si140": 2.56}}, {"eV_higher": 2.58, "net_spin_moment_mu_B": 0, "new_bonds_angstrom": {"Si108–C281": 2.15, "Si113–C281": 2.15, "C123–C281": 1.52, "C128–C281": 1.52, "Si140–C281": 2.1}}]}}, {"charge": "+1", "formation_energy_eV": {"HSE06": 3.78, "HISS": 3.52, "r²SCAN": 3.98}, "in_HSE06": {"net_spin_moment_mu_B": 1, "atoms": [{"atom": "C281", "bonds_angstrom": {"C156": 1.326, "Si174": 1.868, "Si172": 1.882}, "bond_angles_degrees": [104.1, 108.2, 142.7], "iao_charge": -0.35}, {"atom": "C156", "bonds_angstrom": {"C281": 1.326, "Si141": 1.826, "Si171": 1.886}, "bond_angles_degrees": [99.5, 127.2, 133.2], "iao_charge": -0.56, "iao_charge_in_the_clean_stack": -1.07}, {"atom": "Si172", "bonds_angstrom": {"O233": 1.65, "C151": 1.852, "C281": 1.882, "C165": 1.921}, "bond_angles_degrees": [98.5, 101.1, 109.1, 111.0, 113.7, 120.9], "iao_charge": 1.3, "iao_charge_in_the_clean_stack": 1.27}, {"atom": "Si174", "bonds_angstrom": {"O276": 1.63, "C281": 1.868, "C162": 1.875, "C161": 1.879}, "bond_angles_degrees": [93.2, 107.5, 110.5, 111.4, 115.9, 118.2], "iao_charge": 1.31, "iao_charge_in_the_clean_stack": 1.27}], "new_bonds_angstrom": {"C156–C281": 1.33, "Si172–C281": 1.88, "Si174–C281": 1.87}, "broken_bonds_angstrom": {"C156–Si172": 2.62, "C156–Si174": 2.54}, "largest_move_of_a_host_atom_angstrom": {"within 5 Å": 0.51, "beyond": 0.3}, "hirshfeld_spins": {"C156": 0.45, "C281": 0.13}, "hyperfine_couplings_MHz": [{"atom": "C156", "isotope": "C-13", "isotropic": 49.4, "principal_values": [-10.9, -8.6, 167.7]}, {"atom": "Si174", "isotope": "Si-29", "isotropic": -150.6, "principal_values": [-162.4, -145.0, -144.3]}, {"atom": "Si172", "isotope": "Si-29", "isotropic": -118.9, "principal_values": [-135.9, -110.8, -110.0]}, {"atom": "C281", "isotope": "C-13", "isotropic": -22.5, "principal_values": [-43.6, -31.6, 7.9]}], "localised_orbitals": [{"eV": 0.03, "spin": "up", "filling": 1.0, "share_on_the_near_atoms": 0.78, "largest_shares": {"C156": 0.4, "C281": 0.14}}, {"eV": 1.75, "spin": "up", "filling": 0.0, "share_on_the_near_atoms": 0.83, "largest_shares": {"C281": 0.41, "C156": 0.13}}, {"eV": 1.85, "spin": "down", "filling": 0.0, "share_on_the_near_atoms": 0.83, "largest_shares": {"C281": 0.42, "C156": 0.12, "Si171": 0.07}}, {"eV": 2.36, "spin": "down", "filling": 0.0, "share_on_the_near_atoms": 0.77, "largest_shares": {"C156": 0.43, "C281": 0.09}}], "included_correction_for_periodic_images_eV": 0.1, "near_atoms_angstrom": {"C281": [0.01, 0.0, -0.09], "C156": [-0.2, -0.83, -1.11], "Si172": [-1.55, 1.02, 0.16], "Si174": [1.87, 0.05, 0.08], "O264": [-0.37, -1.95, 1.42], "Si171": [-0.57, -2.41, -0.16], "O233": [-1.48, 1.31, 1.79], "C162": [2.01, 1.69, -0.82], "O276": [2.3, -0.01, 1.65], "C151": [-1.04, 2.53, -0.8], "Si141": [-0.2, -0.6, -2.92], "Si167": [0.73, 2.91, -0.19], "O223": [0.73, 2.67, 1.43], "C165": [-3.12, 0.26, -0.64], "C161": [2.81, -1.31, -0.82], "Si198": [-0.32, 2.19, 2.56], "C131": [0.24, 1.16, -3.33]}}, "change of HSE06's formation energy in a cell of twice the area, eV": -0.03, "higher_forms_without_the_electronic_search": {"HSE06": [{"eV_higher": 0.8, "net_spin_moment_mu_B": 1, "new_bonds_angstrom": {"Si113–C281": 1.79, "C128–C281": 1.31, "Si146–C281": 1.87}, "broken_bonds_angstrom": {"Si113–C128": 2.79, "C128–Si146": 2.48}}], "r²SCAN": [{"eV_higher": 0.76, "net_spin_moment_mu_B": 1, "new_bonds_angstrom": {"C156–C281": 1.32, "Si171–C281": 1.86, "Si172–C281": 1.84}, "broken_bonds_angstrom": {"C156–Si171": 2.5, "C156–Si172": 2.67}}, {"eV_higher": 0.79, "net_spin_moment_mu_B": 1, "new_bonds_angstrom": {"Si113–C281": 1.79, "C128–C281": 1.31, "Si146–C281": 1.87}, "broken_bonds_angstrom": {"Si113–C128": 2.79, "C128–Si146": 2.48}}, {"eV_higher": 0.85, "net_spin_moment_mu_B": 1, "new_bonds_angstrom": {"Si109–C281": 1.79, "C124–C281": 1.31, "Si138–C281": 1.88}, "broken_bonds_angstrom": {"Si109–C124": 2.79, "C124–Si138": 2.47}}, {"eV_higher": 1.13, "net_spin_moment_mu_B": 1, "new_bonds_angstrom": {"C123–C281": 1.31, "Si138–C281": 1.83, "Si140–C281": 1.82}, "broken_bonds_angstrom": {"C123–Si138": 2.6, "C123–Si140": 2.6}}, {"eV_higher": 1.46, "net_spin_moment_mu_B": 1, "new_bonds_angstrom": {"Si113–C281": 1.72, "C128–C281": 1.3}, "broken_bonds_angstrom": {"Si113–C128": 2.93}}, {"eV_higher": 2.03, "net_spin_moment_mu_B": 1, "new_bonds_angstrom": {"C128–C156": 1.48, "C128–C281": 1.59, "Si140–C281": 1.9, "Si146–C281": 1.89}, "broken_bonds_angstrom": {"Si113–C128": 3.56, "C128–Si140": 2.76, "C128–Si146": 2.73, "Si141–C156": 2.91}}]}}, {"charge": "0", "formation_energy_eV": {"HSE06": 5.12, "HISS": 5.05, "r²SCAN": 4.92}, "in_HSE06": {"net_spin_moment_mu_B": 2, "atoms": [{"atom": "C281", "bonds_angstrom": {"C156": 1.398, "Si172": 1.809, "Si174": 1.811}, "bond_angles_degrees": [101.6, 107.0, 143.7], "iao_charge": -0.63}, {"atom": "C156", "bonds_angstrom": {"C281": 1.398, "Si141": 1.798, "Si171": 1.818}, "bond_angles_degrees": [101.3, 127.6, 131.0], "iao_charge": -0.63, "iao_charge_in_the_clean_stack": -1.07}, {"atom": "Si172", "bonds_angstrom": {"O233": 1.664, "C281": 1.809, "C151": 1.874, "C165": 1.948}, "bond_angles_degrees": [101.1, 102.8, 106.8, 109.0, 116.2, 119.4], "iao_charge": 1.29, "iao_charge_in_the_clean_stack": 1.27}, {"atom": "Si174", "bonds_angstrom": {"O276": 1.646, "C281": 1.811, "C162": 1.873, "C161": 1.908}, "bond_angles_degrees": [98.2, 104.6, 109.8, 110.2, 116.5, 118.1], "iao_charge": 1.31, "iao_charge_in_the_clean_stack": 1.27}], "new_bonds_angstrom": {"C156–C281": 1.4, "Si172–C281": 1.81, "Si174–C281": 1.81}, "broken_bonds_angstrom": {"C156–Si172": 2.59, "C156–Si174": 2.5}, "largest_move_of_a_host_atom_angstrom": {"within 5 Å": 0.53, "beyond": 0.3}, "hirshfeld_spins": {"C281": 0.59, "C156": 0.57, "Si172": 0.11, "Si174": 0.1}, "hyperfine_couplings_MHz": [{"atom": "C281", "isotope": "C-13", "isotropic": 27.1, "principal_values": [-8.3, 4.5, 84.9]}, {"atom": "C156", "isotope": "C-13", "isotropic": 16.6, "principal_values": [-16.6, -6.4, 72.9]}, {"atom": "Si172", "isotope": "Si-29", "isotropic": -59.9, "principal_values": [-66.3, -57.3, -56.1]}, {"atom": "Si174", "isotope": "Si-29", "isotropic": -55.3, "principal_values": [-60.7, -53.1, -52.2]}], "localised_orbitals": [{"eV": 0.74, "spin": "up", "filling": 1.0, "share_on_the_near_atoms": 0.78, "largest_shares": {"C156": 0.42, "C281": 0.13}}, {"eV": 0.99, "spin": "up", "filling": 1.0, "share_on_the_near_atoms": 0.84, "largest_shares": {"C281": 0.42, "C156": 0.14}}, {"eV": 3.13, "spin": "down", "filling": 0.0, "share_on_the_near_atoms": 0.73, "largest_shares": {"C156": 0.39, "C281": 0.09}}, {"eV": 3.36, "spin": "down", "filling": 0.0, "share_on_the_near_atoms": 0.7, "largest_shares": {"C281": 0.33, "C156": 0.08}}], "included_correction_for_periodic_images_eV": 0.0, "near_atoms_angstrom": {"C281": [0.0, 0.0, 0.0], "C156": [-0.21, -0.88, -1.07], "Si172": [-1.51, 0.98, 0.18], "Si174": [1.81, 0.08, 0.06], "Si171": [-0.61, -2.42, -0.19], "O264": [-0.46, -2.12, 1.44], "O233": [-1.52, 1.35, 1.8], "C162": [2.04, 1.7, -0.84], "O276": [2.32, 0.02, 1.63], "C151": [-1.06, 2.52, -0.79], "Si141": [-0.17, -0.61, -2.84], "Si167": [0.72, 2.89, -0.2], "O223": [0.73, 2.68, 1.42], "C165": [-3.11, 0.25, -0.64], "C161": [2.8, -1.3, -0.81], "Si198": [-0.33, 2.2, 2.55], "C131": [0.25, 1.16, -3.33]}}, "change of HSE06's formation energy in a cell of twice the area, eV": -0.1, "higher_forms_without_the_electronic_search": {"HSE06": [{"eV_higher": 0.58, "net_spin_moment_mu_B": 0, "new_bonds_angstrom": {"Si141–C281": 1.74, "C156–C281": 1.38, "Si174–C281": 1.96}, "broken_bonds_angstrom": {"Si141–C156": 2.99}}, {"eV_higher": 0.91, "net_spin_moment_mu_B": 2, "new_bonds_angstrom": {"Si113–C281": 1.77, "C128–C281": 1.37, "Si146–C281": 1.79}, "broken_bonds_angstrom": {"Si113–C128": 2.75, "C128–Si146": 2.51}}], "r²SCAN": [{"eV_higher": 0.44, "net_spin_moment_mu_B": 0, "new_bonds_angstrom": {"C156–C281": 1.37, "Si172–C281": 1.82, "Si174–C281": 1.81}, "broken_bonds_angstrom": {"C156–Si172": 2.58, "C156–Si174": 2.51}}, {"eV_higher": 0.7, "net_spin_moment_mu_B": 0, "new_bonds_angstrom": {"Si141–C281": 1.74, "C156–C281": 1.38, "Si174–C281": 1.95}, "broken_bonds_angstrom": {"Si141–C156": 2.99}}, {"eV_higher": 0.93, "net_spin_moment_mu_B": 2, "new_bonds_angstrom": {"Si113–C281": 1.77, "C128–C281": 1.37, "Si146–C281": 1.79}, "broken_bonds_angstrom": {"Si113–C128": 2.75, "C128–Si146": 2.51}}, {"eV_higher": 1.3, "net_spin_moment_mu_B": 0, "new_bonds_angstrom": {"Si113–C281": 1.76, "C128–C281": 1.35, "Si146–C281": 1.79}, "broken_bonds_angstrom": {"Si113–C128": 2.73, "C128–Si146": 2.51}}, {"eV_higher": 1.44, "net_spin_moment_mu_B": 0, "new_bonds_angstrom": {"Si113–C281": 1.84, "C128–C281": 1.38, "Si141–C281": 1.92, "Si146–C281": 1.86}, "broken_bonds_angstrom": {"Si113–C128": 2.79, "C128–Si146": 2.6}}, {"eV_higher": 1.51, "net_spin_moment_mu_B": 0, "new_bonds_angstrom": {"Si113–C281": 1.84, "C128–C281": 1.38, "Si140–C281": 1.91, "Si146–C281": 1.86}, "broken_bonds_angstrom": {"Si113–C128": 2.77, "C128–Si146": 2.58}}, {"eV_higher": 1.65, "net_spin_moment_mu_B": 0, "new_bonds_angstrom": {"C123–C281": 1.35, "Si138–C281": 1.79, "Si140–C281": 1.79}, "broken_bonds_angstrom": {"C123–Si138": 2.56, "C123–Si140": 2.62}}, {"eV_higher": 1.74, "net_spin_moment_mu_B": 0, "new_bonds_angstrom": {"Si113–C281": 1.71, "C128–C281": 1.37}, "broken_bonds_angstrom": {"Si113–C128": 2.82}}, {"eV_higher": 2.02, "net_spin_moment_mu_B": 0, "new_bonds_angstrom": {"Si113–C281": 1.77, "C128–C281": 1.35, "Si140–C281": 1.8}, "broken_bonds_angstrom": {"Si113–C128": 2.61, "C128–Si140": 2.58}}]}}, {"charge": "−1", "formation_energy_eV": {"HSE06": 7.62, "HISS": 8.01, "r²SCAN": 7.07}, "in_HSE06": {"net_spin_moment_mu_B": 1, "atoms": [{"atom": "C281", "bonds_angstrom": {"C156": 1.47, "Si172": 1.745, "Si174": 1.826}, "bond_angles_degrees": [71.2, 119.8, 152.4], "iao_charge": -0.69}, {"atom": "C156", "bonds_angstrom": {"C281": 1.47, "Si141": 1.789, "Si171": 1.811, "Si174": 1.941}, "bond_angles_degrees": [63.0, 97.8, 112.1, 118.2, 121.3, 132.2], "iao_charge": -0.91, "iao_charge_in_the_clean_stack": -1.07}, {"atom": "Si172", "bonds_angstrom": {"O233": 1.678, "C281": 1.745, "C151": 1.89, "C165": 1.933}, "bond_angles_degrees": [100.0, 100.7, 107.2, 108.1, 116.6, 122.0], "iao_charge": 1.27, "iao_charge_in_the_clean_stack": 1.27}], "new_bonds_angstrom": {"C156–C281": 1.47, "Si172–C281": 1.74, "Si174–C281": 1.83}, "broken_bonds_angstrom": {"C156–Si172": 2.78}, "largest_move_of_a_host_atom_angstrom": {"within 5 Å": 0.71, "beyond": 0.22}, "hirshfeld_spins": {"C281": 0.5, "C156": 0.08}, "hyperfine_couplings_MHz": [{"atom": "C281", "isotope": "C-13", "isotropic": 90.3, "principal_values": [27.2, 28.8, 214.8]}, {"atom": "Si141", "isotope": "Si-29", "isotropic": -95.0, "principal_values": [-109.8, -88.0, -87.3]}, {"atom": "Si171", "isotope": "Si-29", "isotropic": -76.1, "principal_values": [-92.2, -68.5, -67.5]}, {"atom": "Si172", "isotope": "Si-29", "isotropic": 37.1, "principal_values": [30.9, 39.1, 41.3]}], "localised_orbitals": [{"eV": 1.56, "spin": "up", "filling": 1.0, "share_on_the_near_atoms": 0.83, "largest_shares": {"C156": 0.3, "C281": 0.2, "Si174": 0.07, "C161": 0.07}}, {"eV": 1.7, "spin": "down", "filling": 1.0, "share_on_the_near_atoms": 0.84, "largest_shares": {"C156": 0.3, "C281": 0.18, "Si174": 0.09, "C161": 0.08}}, {"eV": 1.76, "spin": "up", "filling": 1.0, "share_on_the_near_atoms": 0.85, "largest_shares": {"C281": 0.43, "C156": 0.12}}, {"eV": 3.99, "spin": "down", "filling": 0.0, "share_on_the_near_atoms": 0.44, "largest_shares": {"C281": 0.21, "Si172": 0.04, "C156": 0.03}}], "included_correction_for_periodic_images_eV": 0.11, "near_atoms_angstrom": {"C281": [-0.16, 0.09, 0.16], "C156": [0.09, -0.8, -0.98], "Si174": [1.64, -0.08, -0.07], "Si172": [-1.63, 1.03, 0.22], "Si171": [-0.49, -2.34, -0.21], "O264": [-0.35, -2.14, 1.44], "C162": [1.98, 1.64, -0.85], "O276": [2.25, -0.14, 1.52], "Si141": [-0.14, -0.6, -2.74], "C151": [-1.1, 2.54, -0.79], "O233": [-1.65, 1.47, 1.84], "Si167": [0.69, 2.84, -0.2], "O223": [0.68, 2.72, 1.43], "C165": [-3.18, 0.27, -0.65], "C161": [2.89, -1.37, -0.84], "Si198": [-0.38, 2.23, 2.54], "C131": [0.23, 1.16, -3.33]}}, "change of HSE06's formation energy in a cell of twice the area, eV": -0.09, "higher_forms_without_the_electronic_search": {"HSE06": [{"eV_higher": 0.18, "net_spin_moment_mu_B": 1, "new_bonds_angstrom": {"C156–C281": 1.46, "Si171–C281": 1.92, "Si172–C281": 1.82, "Si174–C281": 1.83}, "broken_bonds_angstrom": {"C156–Si172": 2.59, "C156–Si174": 2.44}}], "r²SCAN": [{"eV_higher": 0.16, "net_spin_moment_mu_B": 1, "new_bonds_angstrom": {"C156–C281": 1.47, "Si171–C281": 1.93, "Si172–C281": 1.82, "Si174–C281": 1.83}, "broken_bonds_angstrom": {"C156–Si172": 2.58, "C156–Si174": 2.44}}, {"eV_higher": 0.28, "net_spin_moment_mu_B": 1, "new_bonds_angstrom": {"C156–C281": 1.46, "Si171–C281": 1.84, "Si172–C281": 1.83, "Si174–C281": 1.89}, "broken_bonds_angstrom": {"C156–Si171": 2.37, "C156–Si172": 2.6}}, {"eV_higher": 1.15, "net_spin_moment_mu_B": 1, "new_bonds_angstrom": {"Si113–C281": 1.7, "C128–C281": 1.41, "Si146–C281": 1.75}, "broken_bonds_angstrom": {"Si113–C128": 2.74, "C128–Si146": 2.47}}, {"eV_higher": 1.2, "net_spin_moment_mu_B": 1, "new_bonds_angstrom": {"Si113–C281": 1.79, "C128–C281": 1.44, "Si140–C281": 1.95, "Si146–C281": 1.8}, "broken_bonds_angstrom": {"Si113–C128": 2.79, "C128–Si146": 2.52}}, {"eV_higher": 1.35, "net_spin_moment_mu_B": 1, "new_bonds_angstrom": {"Si113–C281": 1.7, "C128–C281": 1.42, "Si146–C281": 1.8}, "broken_bonds_angstrom": {"Si113–C128": 2.93}}, {"eV_higher": 1.44, "net_spin_moment_mu_B": 1, "new_bonds_angstrom": {"Si113–C281": 1.71, "C128–C281": 1.42, "Si141–C281": 1.84}, "broken_bonds_angstrom": {"Si113–C128": 2.92}}, {"eV_higher": 1.56, "net_spin_moment_mu_B": 1, "new_bonds_angstrom": {"C123–C281": 1.4, "Si138–C281": 1.76, "Si140–C281": 1.76}, "broken_bonds_angstrom": {"C123–Si138": 2.61, "C123–Si140": 2.6}}]}}, {"charge": "−2", "formation_energy_eV": {"HSE06": 10.91, "HISS": 11.9, "r²SCAN": 9.96}, "in_HSE06": {"net_spin_moment_mu_B": 0, "atoms": [{"atom": "C281", "bonds_angstrom": {"C156": 1.542, "Si172": 1.761, "Si174": 1.856, "Si171": 1.901}, "bond_angles_degrees": [64.3, 67.9, 101.0, 112.0, 124.9, 129.8], "iao_charge": -0.93}, {"atom": "C156", "bonds_angstrom": {"C281": 1.542, "Si141": 1.709, "Si171": 1.856, "Si174": 1.917}, "bond_angles_degrees": [63.8, 67.3, 100.4, 128.3, 128.8, 143.6], "iao_charge": -0.99, "iao_charge_in_the_clean_stack": -1.07}, {"atom": "Si172", "bonds_angstrom": {"O233": 1.691, "C281": 1.761, "C151": 1.915, "C165": 1.951}, "bond_angles_degrees": [101.4, 103.9, 105.1, 113.3, 113.8, 119.4], "iao_charge": 1.26, "iao_charge_in_the_clean_stack": 1.27}], "new_bonds_angstrom": {"C156–C281": 1.54, "Si171–C281": 1.9, "Si172–C281": 1.76, "Si174–C281": 1.86}, "broken_bonds_angstrom": {"C156–Si172": 2.74}, "largest_move_of_a_host_atom_angstrom": {"within 5 Å": 0.6, "beyond": 0.19}, "localised_orbitals": [{"eV": 2.31, "spin": "both", "filling": 1.0, "share_on_the_near_atoms": 0.82, "largest_shares": {"C156": 0.3, "C281": 0.2, "Si174": 0.08, "Si171": 0.05}}, {"eV": 2.43, "spin": "both", "filling": 1.0, "share_on_the_near_atoms": 0.81, "largest_shares": {"C156": 0.33, "C281": 0.18, "Si171": 0.06, "Si141": 0.06}}], "included_correction_for_periodic_images_eV": 0.43, "near_atoms_angstrom": {"C281": [-0.25, -0.3, 0.23], "C156": [0.13, -0.79, -1.18], "Si174": [1.56, -0.11, -0.1], "Si172": [-1.54, 0.9, 0.18], "Si171": [-0.49, -2.16, -0.09], "C162": [1.94, 1.63, -0.84], "O276": [2.26, -0.07, 1.5], "O233": [-1.59, 1.39, 1.8], "C151": [-1.07, 2.47, -0.8], "Si141": [-0.16, -0.55, -2.85], "Si167": [0.69, 2.85, -0.2], "O264": [-0.44, -2.56, 1.58], "O223": [0.69, 2.71, 1.43], "C165": [-3.17, 0.27, -0.68], "C161": [2.86, -1.37, -0.83], "Si198": [-0.37, 2.18, 2.52], "C131": [0.23, 1.22, -3.41]}}, "change of HSE06's formation energy in a cell of twice the area, eV": -0.13, "higher_forms_without_the_electronic_search": {"r²SCAN": [{"eV_higher": 0.82, "net_spin_moment_mu_B": 0, "new_bonds_angstrom": {"C93–C281": 1.47, "Si108–C281": 1.91, "Si109–C281": 1.69, "Si138–C281": 1.86}, "broken_bonds_angstrom": {"C93–Si109": 2.85, "Si138–C153": 2.6}}, {"eV_higher": 1.11, "net_spin_moment_mu_B": 0, "new_bonds_angstrom": {"Si113–C281": 1.87, "C128–C281": 1.5, "Si141–C281": 1.73, "Si146–C281": 1.86}, "broken_bonds_angstrom": {"C128–Si141": 2.9}}, {"eV_higher": 1.27, "net_spin_moment_mu_B": 0, "new_bonds_angstrom": {"Si113–C281": 1.66, "C128–C281": 1.46, "Si146–C281": 1.77}, "broken_bonds_angstrom": {"Si113–C128": 2.91}}, {"eV_higher": 1.37, "net_spin_moment_mu_B": 0, "new_bonds_angstrom": {"Si113–C281": 1.71, "C128–C281": 1.5, "Si141–C281": 1.93, "Si146–C281": 1.86}, "broken_bonds_angstrom": {"Si113–C128": 2.97}}, {"eV_higher": 1.8, "net_spin_moment_mu_B": 0, "new_bonds_angstrom": {"C123–C281": 1.44, "Si138–C281": 1.75, "Si140–C281": 1.75}, "broken_bonds_angstrom": {"C123–Si138": 2.56, "C123–Si140": 2.57}}]}}], "to_add_to_HSE06's_formation_energies_eV": {"with C from 4H-SiC that is in equilibrium with the element Si": 0.55}, "charges_tried_and_not_held": {"r²SCAN": {"+4": "a hole lay in the stack's own filled states, wholly or in part", "+3": "a hole lay in the stack's own filled states, wholly or in part"}}, "agreement_of_the_functionals": {"formation_energies_of_one_sign": "5 of 5"}, "run_times": ["r²SCAN relaxation in our DFT code, 69 runs (280 to 281 atoms): 40 to 948 s each on 16 vCPUs (AMD EPYC, AMD EPYC 9755, Intel Xeon, Intel Xeon 6975P-C, Intel Xeon Platinum 8375C, Intel Xeon Platinum 8488C).", "search of the defect's forms with the learned potential PET-MAD, 2 runs (281 atoms): 556 to 1,266 s each on 16 vCPUs (AMD EPYC).", "r²SCAN single point with a search for lower states in our DFT code, 7 runs (280 to 281 atoms): 90 to 1,172 s each on 16 vCPUs (AMD EPYC, AMD EPYC 9755, Intel Xeon, Intel Xeon 6975P-C).", "r²SCAN rough single points on the proposed forms in our DFT code, 7 runs (281 atoms): 80 to 253 s each on 16 vCPUs (AMD EPYC, Intel Xeon, Intel Xeon 6975P-C).", "relaxations with a learned potential, and not DFT, 10 runs (281 atoms): 6 to 18 s each on one shared H100.", "HSE06 relaxation in our DFT code, 9 runs (280 to 281 atoms): 263 to 2,229 s each on 16 vCPUs (AMD EPYC, Intel Xeon).", "HSE06 single point with a search for lower states in our DFT code (280 atoms): 31 s on one H200.", "HSE06 single point with a search for lower states in our DFT code, 5 runs (281 atoms): 472 to 1,338 s each on 32 vCPUs (AMD EPYC, Intel Xeon).", "r²SCAN relaxation in our DFT code, 3 runs (280 to 281 atoms): 14 to 26 s each on one H100.", "r²SCAN single point with a search for lower states in our DFT code, 5 runs (281 atoms): 13 to 25 s each on one H100.", "HSE06 relaxation in our DFT code, 7 runs (281 to 561 atoms): 15 to 105 s each on one H100.", "HSE06 single point with a search for lower states in our DFT code, 12 runs (281 atoms): 32 to 72 s each on one H100.", "HISS single point with a search for lower states in our DFT code, 5 runs (281 atoms): 50 to 138 s each on one H100.", "HISS single point with a search for lower states in our DFT code (280 atoms): 70 s on one H200.", "TASK single point with a search for lower states in our DFT code, 5 runs (281 atoms): 13 to 21 s each on one H100.", "TASK single point with a search for lower states in our DFT code (280 atoms): 89 s on 16 vCPUs (AMD EPYC).", "HSE06 relaxation in our DFT code (560 atoms): 70 s on one H200."]}